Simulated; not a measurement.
{"formula": "LaGaTe2", "space_group": "P2_1/m", "property": "point defect", "of": {"defect": "Br on Te's site", "site": ["Te", "2e", 0.7043, 0.25, 0.4207]}, "method": {"name": "DD-RSH-CAM supercell at one k-point, with the atoms held where r²SCAN+rVV10 left them after a search in PBEsol, and corrected for its size", "program": "VASP 6.6.1, with our DFT code for the band gap and the permittivities, and pydefect 0.10.1 for the correction", "known_error": "Seventeen donors' levels were 0.19 eV from measured ones on average, but the six deeper than 0.1 eV were 0.4 off and the worst 1.7."}, "notes": ["Charges from +1 to −1 were calculated, in a supercell of 48 atoms whose images lie 11.0 Å apart. There, at one mean-value k-point, away from Γ, VASP relaxed eleven defect structures with PBEsol, and then, with r²SCAN+rVV10, the best at each charge that the defect held. A relaxation stops, often at its first step in the second functional, once it is predicted to gain under 4 meV more in the first or 8 meV in the second, and that gain is counted. One that runs out of steps may have up to 50 meV left. The size correction (after Kumagai and Oba) uses a static permittivity of 20 to 39 by axis. Of two sites it is on the one that is lowest at a charge of +1, by 0.23 eV in PBEsol. Its other charges were started only there, and on another site its levels may differ.", "Only the nearest neighbours are listed, so longer bonds may be left out.", "A shallow level's depth isn't the hybrid's own, since the model takes its mass and permittivity from the study in r²SCAN.", "The remaining notes are on the crystal's structure and ground state.", "The gap in r²SCAN+rVV10 is typically 20 to 30% too narrow, by our tests."], "caution": "Some of these results are doubtful; see the notes after them.", "structure": {"cell": {"a": 6.293, "b": 4.503, "c": 8.839, "beta": 110.32}, "sites": [["La", "2e", 0.1359, 0.25, 0.2919], ["Ga", "2e", 0.2663, 0.25, 0.8125], ["Te", "2e", 0.7043, 0.25, 0.4207], ["Te", "2e", 0.7241, 0.25, 0.9306]], "relaxed_in": "r²SCAN+rVV10", "starting_structure": "a calculated one from the Alexandria database"}, "values": {"host_band_gap_eV": 1.37, "stable_charges": [1, 0], "transition_levels": [{"charges": "+1/0", "above_valence_band_eV": 1.37, "below_conduction_band_eV": 0.0, "kind": "shallow donor"}]}, "ground_state": {"method": "r²SCAN+rVV10", "program": "our DFT code", "energy_above_hull_meV_per_atom": 23, "magnetic_order": "none"}, "notes_on_the_results": {"notes": ["VASP then ran DD-RSH-CAM on two of the defect's structures and on the perfect cell, with the atoms held. Those are the states that were stable in r²SCAN or might become so, and the hybrid hasn't tested any other charge. The valence-band top is the perfect cell's highest level, moved by r²SCAN's step from its k-point to the true top, and the gap of 1.4 eV is DD-RSH-CAM's by our DFT code. These values leave out spin–orbit coupling, which narrows the ground state's gap by 0.06 eV. DD-RSH-CAM's share of exact exchange falls from 100% at short range to 7% at long range, which is the inverse of the crystal's electronic permittivity, and is half way between at 0.4 Å.", "As the Fermi level rises through the gap, the defect's charge goes from +1 to 0. (+1/0) is shallow: no deeper state of its electron was found, and a hydrogen-like model with a calculated band mass of 0.32 free-electron masses binds it by under 0.01 eV. No negative state was found to be stable in the gap.", "Counting from the valence-band top, the study from r²SCAN+rVV10's energies, in HSE06's gap of 1.5 eV, has (+1/0) shallow, under 0.01 eV from the conduction-band bottom by a hydrogen-like model.", "At a charge of +1, it has 4 La at 3.15 to 3.43 Å and 2 Ga at 3.35 to 3.39 Å, where Te had 2 Ga at 3.10 Å and 4 La at 3.28 to 3.36 Å.", "In DD-RSH-CAM some of the charge is in a band at a charge of 0, so that state is left out.", "Much of the conduction-band bottom lies on La, whose 4f levels r²SCAN+rVV10 misplaces, so the defect's levels are less sure than usual. At a charge of −1 the extra electrons spread widely from each of the search's usual starting structures that settled in PBEsol, whose conduction band lies too low. So four distorted starting structures were relaxed again at a k-point where that band lies 0.23 eV higher. None gave a settled structure with those electrons localised in the gap. A DX centre isn't ruled out.", "These further numbers aren't settled. A state at a charge of 0 isn't counted, since some of the charge is in a band. If it is counted, then by DD-RSH-CAM's own states, at +1 and 0, (+1/0) lies 0.11 eV inside the conduction band. The energy of so spread an electron depends on the cell. At its one k-point, the perfect crystal's lowest empty level lies 0.34 eV above the conduction-band bottom, and the electron gains up to 0.12 eV by exchange with itself."]}, "run_times": {"this_property": ["Our DFT code, r²SCAN DFPT permittivity and Born charges with their ground state (8 atoms, 96 k-points, 288-point k-mesh for the density and further k-points of its own for the field's response): 7.1 min on 4 vCPUs (Intel Xeon 6975P-C).", "Our DFT code, RPA@r²SCAN dielectric matrix at one q-point with its ground state (8 atoms, 2 k-points, 980 empty bands, 150 eV screening cutoff): 11 s on 16 vCPUs (AMD EPYC).", "Our DFT code, DD-RSH-CAM single point (8 atoms, 72 k-points): 78 s on 16 vCPUs (AMD EPYC).", "Our DFT code, DD-RSH-CAM's screened stand-in single point with band energies (8 atoms, 72 k-points, bands at 6 k-points): 7.8 min on 16 vCPUs (Intel Xeon).", "Our DFT code, r²SCAN single point, 2 runs (8 atoms): 6 s (36 k-points) and 18 s (160 k-points) on 4 vCPUs (Intel Xeon).", "Our DFT code, r²SCAN single point with band energies, 4 runs (8 atoms, 36 k-points): from 8 s (bands at 20 k-points) to 18 s (bands at 110 k-points) on 4 vCPUs, summing to 52 s.", "Our DFT code, r²SCAN single point with band energies (8 atoms, 36 k-points, bands at 46 k-points): 5 s on 16 vCPUs (AMD EPYC).", "Our DFT code, HSE06 single point with band energies (8 atoms, 72 k-points, bands at 6 k-points): 4.0 min on 16 vCPUs (Intel Xeon).", "Our DFT code, r²SCAN single point with band energies (8 atoms, 96 k-points, bands at 4 k-points): 7 s on 4 vCPUs (AMD EPYC 9R45).", "Our DFT code, r²SCAN DFPT Γ-point phonons, permittivity and Born charges with their ground state (8 atoms, 96 k-points, 288-point k-mesh for the density and further k-points of its own for the field's response): 99 s on 16 vCPUs (AMD EPYC).", "pydefect, finite-size charge corrections, 11 runs: 2 to 4 s each on 4 vCPUs, summing to 30 s.", "Its runs, timed or not, include those on the perfect crystal, and the semilocal search for the defect's structures."]}}